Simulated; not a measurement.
{"formula": "Se2S", "space_group": "C2", "property": "point defect", "of": {"defect": "F on S's site"}, "method": {"name": "DD-RSH-CAM supercell at one k-point, with the atoms held where r²SCAN+rVV10 left them after a search in PBEsol, and corrected for its size", "program": "VASP 6.6.1, with our DFT code for the band gap and the permittivities, and pydefect 0.10.1 for the correction", "known_error": "Seventeen donors' levels were 0.19 eV from measured ones on average, but the six deeper than 0.1 eV were 0.4 off and the worst 1.7."}, "notes": ["Charges from +1 to −1 were calculated, in a supercell of 48 atoms whose images lie 11.5 Å apart. There, at one mean-value k-point, away from Γ, VASP relaxed eleven defect structures with PBEsol, and then, with r²SCAN+rVV10, the best at each charge that the defect held. A relaxation stops, often at its first step in the second functional, once it is predicted to gain under 4 meV more in the first or 8 meV in the second, and that gain is counted. One that runs out of steps may have up to 50 meV left. The size correction (after Kumagai and Oba) uses a static permittivity of 6.5 to 12.2 by axis.", "Only the nearest neighbours are listed, so longer bonds may be left out.", "The remaining notes are on the crystal's structure and ground state.", "The gap in r²SCAN+rVV10 is typically 20 to 30% too narrow, by our tests."], "caution": "Some of these results are doubtful; see the notes after them.", "structure": {"cell": {"a": 7.288, "b": 4.448, "c": 4.824, "beta": 90.69}, "sites": [["Se", "4c", 0.1148, 0, 0.3256], ["S", "2a", 0, 0.6933, 0]], "relaxed_in": "r²SCAN+rVV10", "starting_structure": "a calculated one from the Alexandria database"}, "values": {"host_band_gap_eV": 2.26, "stable_charges": [1, 0, -1], "transition_levels": [{"charges": "+1/0", "above_valence_band_eV": 0.59, "below_conduction_band_eV": 1.66}, {"charges": "0/-1", "above_valence_band_eV": 1.41, "below_conduction_band_eV": 0.85}]}, "ground_state": {"method": "r²SCAN+rVV10", "program": "our DFT code", "energy_above_hull_meV_per_atom": 35, "magnetic_order": "none"}, "notes_on_the_results": {"notes": ["VASP then ran DD-RSH-CAM on three of the defect's structures and on the perfect cell, with the atoms held. Those are the states that were stable in r²SCAN or might become so, and the hybrid hasn't tested any other charge. The valence-band top is the perfect cell's highest level, moved by r²SCAN's step from its k-point to the true top, and the gap of 2.3 eV is DD-RSH-CAM's by our DFT code. DD-RSH-CAM's share of exact exchange falls from 100% at short range to 12% at long range, which is the inverse of the crystal's electronic permittivity, and is half way between at 0.4 Å.", "As the Fermi level rises through the gap, the defect's charge goes from +1 to 0, then −1. (+1/0) lies 0.59 eV above the valence-band top and 1.66 eV below the conduction-band bottom. (0/−1) lies 1.41 eV above the valence-band top and 0.85 eV below the conduction-band bottom.", "Counting from the valence-band top, the study from r²SCAN+rVV10's energies, in HSE06's gap of 2.0 eV, has (+1/0) at 0.39 eV; (0/−1) at 1.08 eV. That puts (+1/0) 1.66 eV and (0/−1) 0.97 eV below HSE06's conduction-band bottom.", "At a charge of +1, it has 1 Se at 1.83 Å, where S had 2 Se at 2.24 Å (of which 1 Se is now 3.22 Å away), and lies 0.7 Å off the site, and one Se atom has moved 0.9 Å away from the defect's site. At a charge of 0, with one unpaired electron and 64% of the atoms' spin on one Se, it has 1 Se at 1.85 Å, where S had 2 Se at 2.24 Å (of which 1 Se is now 3.09 Å away), and lies 0.9 Å off the site. At a charge of −1, it has 1 Se at 1.85 Å, where S had 2 Se at 2.24 Å (of which 1 Se is now 3.28 Å away), and lies 1.1 Å off the site.", "At a charge of −1, DD-RSH-CAM leaves a force of 1.2 eV/Å, net of any in the perfect cell, on an atom, so that state might gain up to some tenths of an eV by relaxing."]}, "run_times": {"this_property": ["Our DFT code, r²SCAN DFPT permittivity and Born charges with their ground state (3 atoms, 180 k-points, further k-points of its own for the field's response): 40 s on 4 vCPUs (AMD EPYC).", "Our DFT code, RPA@r²SCAN dielectric matrix at one q-point with its ground state (3 atoms, 9 k-points, 702 empty bands, 150 eV screening cutoff): 22 s on 4 vCPUs (Intel Xeon).", "Our DFT code, DD-RSH-CAM single point (3 atoms, 180 k-points): 22 s on 16 vCPUs (AMD EPYC).", "Our DFT code, DD-RSH-CAM's screened stand-in single point with band energies (3 atoms, 180 k-points, bands at 7 k-points): 52 s on 16 vCPUs (Intel Xeon).", "Our DFT code, r²SCAN single point, 2 runs (3 atoms): 6 s (128 k-points) and 9 s (486 k-points) on 4 vCPUs (Intel Xeon).", "Our DFT code, r²SCAN single point with band energies, 3 runs (3 atoms, 128 k-points): from 6 s (bands at 27 k-points) to 11 s (bands at 215 k-points) on 4 vCPUs (Intel Xeon), summing to 24 s.", "Our DFT code, HSE06 single point with band energies (3 atoms, 180 k-points, bands at 7 k-points): 59 s on 16 vCPUs (Intel Xeon).", "Our DFT code, r²SCAN single point with band energies (3 atoms, 240 k-points, bands at 4 k-points): 4 s on 4 vCPUs (AMD EPYC).", "Our DFT code, r²SCAN DFPT Γ-point phonons, permittivity and Born charges with their ground state (3 atoms, 180 k-points, further k-points of its own for the field's response): 17 s on 16 vCPUs (Intel Xeon).", "pydefect, finite-size charge corrections, 12 runs: 2 to 3 s each on 4 vCPUs, summing to 25 s.", "Its runs, timed or not, include those on the perfect crystal, and the semilocal search for the defect's structures."]}}